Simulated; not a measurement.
{"title": "Infrared bands before and after a step. First ligand exchange, on hydroxylated monoclinic HfO₂(-111), with 2.3 terminal OH and 2.3 bridging OH per nm²: Ru(EtCp)(dmpd) binds at O–H and loses dmpd as Hdmpd", "sort": "first ligand exchange", "process": "Steps of this sort occur in a precursor's half-cycle of atomic layer deposition. These molecules and this surface are one of many combinations that were calculated for comparison, and need not be a working process.", "equation": "O–H* + Ru(EtCp)(dmpd) → O–Ru(EtCp)* + Hdmpd", "notation": "A star marks what is bound to the surface. EtCp is ethylcyclopentadienyl and dmpd is 2,4-dimethylpentadienyl.", "surface": "hydroxylated monoclinic HfO₂(-111), with 2.3 terminal OH and 2.3 bridging OH per nm²", "molecules": ["Ru(EtCp)(dmpd), (2,4-dimethylpentadienyl)(ethylcyclopentadienyl)ruthenium (DER)", "Hdmpd, 2,4-dimethyl-1,3-pentadiene"], "series": [{"series": "on several surfaces: Ru(EtCp)(dmpd) binds at X–H and loses dmpd as Hdmpd", "what_changes": "the surface", "here": "hydroxylated monoclinic HfO₂(-111), with 2.3 terminal OH and 2.3 bridging OH per nm²"}], "method": {"structures": "The slab was cut from the bulk crystal, with 3 trilayers, of which the lowest is held. Water was split on it, at places that were sought with the learned potential PET-MAD and ranked in r²SCAN+rVV10. Its back has the same ending, which is held too. The cell has r²SCAN+rVV10's own lattice constants. A terminal OH can lean over to bridge two Hf at almost no change of energy, so an adsorbate can move it. On the like face of ZrO₂ every OH is bridging. A learned potential (or in a few steps a rule) proposed the step's product, and r²SCAN+rVV10 in our DFT code relaxed it and the surface before the step. Lower forms may exist. The periodic cell is 11.87 by 12.09 Å at 114°, with about 10 Å of vacuum along z. For this record each method relaxed all but the 45 held atoms again, in that same cell, by our quasi-Newton optimiser on VASP's forces, to 0.015 eV/Å unless a doubt says otherwise.", "dft": "Plane-wave PAW DFT in VASP 6.6.1, with a cutoff of 520 eV, the Γ point alone, Gaussian smearing of 0.01 eV, a dipole correction, and no spin unless a note says so. A value is r²SCAN+rVV10's unless it names another method.", "vibrations": "Each method's force constants are from central differences of its forces, at ±0.03 Å, or ±0.015 Å for an H on C, N, O, F or another H. Only the atoms whose positions are listed move: the added and the reacting groups, some other groups whose bond to H the step stretches, shortens or turns, and some of the atoms that hold them. The others are held in place, and atoms that a translation of the slab relates share their constants.", "bands": "A band gathers nearby modes with one assignment, and gives their summed intensity and their mean wavenumber, weighted by the intensities of r²SCAN+rVV10's modes. Another method's modes, and those with every moving H replaced by D, are matched by overlap, and left out where that is poor. Modes under 300 cm⁻¹ aren't given, nor the slab's own, nor most that are dark because like groups move out of phase. A band's coupling is the kinetic energy that the held neighbours would have as free masses, as a share of its own. It's stated from 4%, where the band is less sure, and the band is left out from 8%, or from 30% for a ligand's own motion. Some that are given still lie among the slab's own phonons, and would mix with them.", "assignments": "Our code makes the assignments, by each bond's share of the potential energy and the bends' kinetic energies. Shares are rough for bends, and for bonds in a ring or a bridge, so a name with a share under half is unsure too. “On” lists a group's bonded neighbours, and a dash says nothing of a bond's order. Symmetric and antisymmetric compare a bridge's bonds to like atoms, and otherwise the like bonds of the atom that is named first. A skeletal bend changes the directions of the named atom's bonds to heavy atoms. Its share is scaled down above 1100 cm⁻¹, where such motion is mostly recoil. A group is called hydrogen-bonded if its H points towards a C, N, O or F within 2.2 Å, and weakly so within 2.6 Å. Those limits are 2.3 and 2.9 Å for a heavier chalcogen or halogen, and 1.8 and 2.05 Å for a hydride. A force constant is the Cartesian one between the bond's two atoms, along the bond, and not a valence one.", "intensities": "An intensity is the usual double-harmonic one, per mole of cells, for only the named directions of the field. The normal one is from the slope of the whole cell's dipole, so it includes the slab's screening, and is that for a field in the vacuum. That slope is found from the forces in fields of ±0.1 V/Å in PBEsol, and otherwise from the displacements. The in-plane one sums both directions, from PBEsol's Born charges by perturbation theory, with no dipole correction. These are rough on so few k-points, and what their sum misses zero by is taken off the slab's own heavy atoms. ", "anharmonicity": "“With anharmonicity” is an estimate for stretches of H, which takes each bond as a Morse oscillator whose exponent is from DFT's forces at ±0.06 Å, with one exponent for all of a carbon's H. It's rough for hydrogen-bonded groups."}, "known_errors": ["Against 27 measured bands of groups on oxides and nitrides, mostly as powders or films, r²SCAN+rVV10's wavenumbers (with anharmonicity for stretches of H, and otherwise harmonic) are a median 1.5% off, or 27 cm⁻¹, with 11 too high. 25 are within 6%, and the worst is 9% off. Of 24 differences of 20 cm⁻¹ or more between like bands, 19 have the right sign, and their median error is 60%. 2 more measured bands couldn't be matched with a calculated one. 1 hadn't finished, and couldn't turn the verdict. That missed our marks, which were a median of 2.5%, nine in ten within 6%, four signs in five, and differences to 50%.", "Intensities weren't checked on surfaces. In 21 measured bands of 8 small gases, r²SCAN+rVV10's are a median 18% off, and lie between 0.7 and 1.6 times the measured ones, which are themselves unsure by 10 to 20%.", "The former's intensities of over 10 km/mol changed by a median of under 1% (at most 87%).", "The former's intensities of over 10 km/mol changed by a median 3% (at most 25%).", "Wavenumbers are unscaled, and are for this one structure at rest, with its periodic images moving in phase. Overtones, Fermi resonances, line widths, temperature, other conformers and sites, and coupling to groups that are held are all left out."], "before_the_step": {"moving_atoms": "HfH₂O₃", "modes_given": "7 of 18", "bands": [{"assignment": "O–H stretch of OH on Hf", "at": "O121", "modes": 1, "harmonic_per_cm": {"r²SCAN+rVV10": 3809, "rev-vdW-DF2": 3684, "PBEsol": 3704}, "with_anharmonicity_per_cm": 3623, "harmonic_with_D_per_cm": 2772, "bond_Å": {"r²SCAN+rVV10": 0.961, "rev-vdW-DF2": 0.972, "PBEsol": 0.972}, "force_constant_eV_per_Å2": 49.7}, {"assignment": "O–H stretch of hydrogen-bonded OH on two Hf", "at": "O115", "modes": 1, "harmonic_per_cm": {"r²SCAN+rVV10": 3112, "rev-vdW-DF2": 2950, "PBEsol": 2688}, "with_anharmonicity_per_cm": 2813, "harmonic_with_D_per_cm": 2271, "bond_Å": {"r²SCAN+rVV10": 0.997, "rev-vdW-DF2": 1.012, "PBEsol": 1.03}, "force_constant_eV_per_Å2": 34.0, "hydrogen_bond": "1.73 Å from H to O"}, {"assignment": "bend of OH on two Hf", "at": "O115", "modes": 1, "harmonic_per_cm": {"r²SCAN+rVV10": 1089, "rev-vdW-DF2": 1080, "PBEsol": 1147}, "harmonic_with_D_per_cm": 790, "normal_intensity_km_per_mol": {"r²SCAN+rVV10": 0.4, "rev-vdW-DF2": 0.2, "PBEsol": 0.0}}, {"assignment": "bend of OH on two Hf", "at": "O115", "modes": 1, "harmonic_per_cm": {"r²SCAN+rVV10": 944, "rev-vdW-DF2": 947, "PBEsol": 1022}, "harmonic_with_D_per_cm": 691}, {"assignment": "bend of OH on Hf", "at": "O121", "share_percent": 78, "modes": 1, "harmonic_per_cm": {"r²SCAN+rVV10": 690, "rev-vdW-DF2": 680, "PBEsol": 686}}, {"assignment": "Hf–O stretch of OH on Hf", "at": "O121", "share_percent": 52, "mixed_with": "motion of the slab's own bonds (34%)", "coupling_percent": 6, "modes": 1, "harmonic_per_cm": {"r²SCAN+rVV10": 538, "rev-vdW-DF2": 518}, "bond_Å": {"r²SCAN+rVV10": 2.037, "rev-vdW-DF2": 2.05, "PBEsol": 2.049}, "force_constant_eV_per_Å2": 12.6}, {"assignment": "torsion of OH on Hf", "at": "O121", "share_percent": 70, "modes": 1, "harmonic_per_cm": {"r²SCAN+rVV10": 534, "rev-vdW-DF2": 528, "PBEsol": 537}, "harmonic_with_D_per_cm": 403, "in_plane_intensity_km_per_mol": {"PBEsol": 22}}], "strongest_left_out_for_their_coupling": ["antisymmetric Hf–O stretch of OH on two Hf", "symmetric Hf–O stretch of OH on two Hf"], "agreement": "rev-vdW-DF2's wavenumbers lie a mean 2.2% below r²SCAN+rVV10's, and it agrees on the order of 3 of 3 pairs of bands 20 to 200 cm⁻¹ apart. PBEsol's wavenumbers lie a mean 0.5% below r²SCAN+rVV10's, and it agrees on the order of 2 of 2 pairs of bands 20 to 200 cm⁻¹ apart.", "positions_Å": "O95 6.25 8.75 13.48; Hf97 8.25 9.28 13.55; O115 6.68 6.40 14.84; H118 7.19 7.15 15.24; O121 7.96 8.69 15.47; H124 8.74 8.65 16.02"}, "after_the_step": {"moving_atoms": "Hf₄RuC₇H₁₀O₃", "modes_given": "48 of 75", "bands": [{"assignment": "O–H stretch of OH on Hf and Ru", "at": "O121", "modes": 1, "harmonic_per_cm": {"r²SCAN+rVV10": 3830, "rev-vdW-DF2": 3695, "PBEsol": 3718}, "with_anharmonicity_per_cm": 3640, "harmonic_with_D_per_cm": 2788, "bond_Å": {"r²SCAN+rVV10": 0.959, "rev-vdW-DF2": 0.97, "PBEsol": 0.97}, "force_constant_eV_per_Å2": 50.3}, {"assignment": "C–H stretch of CH on two C and Ru", "at": "C128 C132 C133 C134", "modes": 4, "harmonic_per_cm": {"r²SCAN+rVV10": 3205, "rev-vdW-DF2": 3121, "PBEsol": 3128}, "range_per_cm": [3170, 3220], "with_anharmonicity_per_cm": 3078, "harmonic_with_D_per_cm": 2375, "normal_intensity_km_per_mol": {"r²SCAN+rVV10": 2.5, "rev-vdW-DF2": 2.8, "PBEsol": 2.0}, "in_plane_intensity_km_per_mol": {"PBEsol": 6.8}, "bond_Å": {"r²SCAN+rVV10": 1.082, "rev-vdW-DF2": 1.091, "PBEsol": 1.093}, "force_constant_eV_per_Å2": 33.4}, {"assignment": "antisymmetric C–H stretch of CH₃ on C", "at": "C131", "modes": 2, "harmonic_per_cm": {"r²SCAN+rVV10": 3086, "rev-vdW-DF2": 3002, "PBEsol": 3022}, "range_per_cm": [3084, 3116], "with_anharmonicity_per_cm": 2961, "harmonic_with_D_per_cm": 2284, "normal_intensity_km_per_mol": {"r²SCAN+rVV10": 1.6, "rev-vdW-DF2": 1.7, "PBEsol": 1.1}, "in_plane_intensity_km_per_mol": {"PBEsol": 32}, "bond_Å": {"r²SCAN+rVV10": 1.093, "rev-vdW-DF2": 1.101, "PBEsol": 1.103}, "force_constant_eV_per_Å2": 30.0}, {"assignment": "antisymmetric C–H stretch of CH₂ on two C", "at": "C130", "modes": 1, "harmonic_per_cm": {"r²SCAN+rVV10": 3040, "rev-vdW-DF2": 2953, "PBEsol": 2976}, "with_anharmonicity_per_cm": 2909, "harmonic_with_D_per_cm": 2249, "normal_intensity_km_per_mol": {"r²SCAN+rVV10": 0.9, "rev-vdW-DF2": 0.4, "PBEsol": 0.2}, "in_plane_intensity_km_per_mol": {"PBEsol": 6.3}, "bond_Å": {"r²SCAN+rVV10": 1.096, "rev-vdW-DF2": 1.105, "PBEsol": 1.106}, "force_constant_eV_per_Å2": 29.0}, {"assignment": "symmetric C–H stretch of CH₃ on C", "at": "C131", "modes": 1, "harmonic_per_cm": {"r²SCAN+rVV10": 3009, "rev-vdW-DF2": 2930, "PBEsol": 2938}, "with_anharmonicity_per_cm": 2883, "harmonic_with_D_per_cm": 2164, "normal_intensity_km_per_mol": {"r²SCAN+rVV10": 0.0, "rev-vdW-DF2": 0.1, "PBEsol": 0.4}, "in_plane_intensity_km_per_mol": {"PBEsol": 36}, "bond_Å": {"r²SCAN+rVV10": 1.094, "rev-vdW-DF2": 1.103, "PBEsol": 1.104}, "force_constant_eV_per_Å2": 29.4}, {"assignment": "symmetric C–H stretch of CH₂ on two C", "at": "C130", "modes": 1, "harmonic_per_cm": {"r²SCAN+rVV10": 2994, "rev-vdW-DF2": 2909, "PBEsol": 2927}, "with_anharmonicity_per_cm": 2862, "harmonic_with_D_per_cm": 2181, "normal_intensity_km_per_mol": {"r²SCAN+rVV10": 18, "rev-vdW-DF2": 18, "PBEsol": 14}, "in_plane_intensity_km_per_mol": {"PBEsol": 2.3}, "bond_Å": {"r²SCAN+rVV10": 1.098, "rev-vdW-DF2": 1.107, "PBEsol": 1.108}, "force_constant_eV_per_Å2": 28.4}, {"assignment": "antisymmetric deformation of CH₃ on C", "at": "C131", "share_percent": 74, "modes": 2, "harmonic_per_cm": {"r²SCAN+rVV10": 1492, "rev-vdW-DF2": 1450, "PBEsol": 1422}, "range_per_cm": [1487, 1494], "harmonic_with_D_per_cm": 1073, "normal_intensity_km_per_mol": {"r²SCAN+rVV10": 4.2, "rev-vdW-DF2": 3.9, "PBEsol": 4.0}, "in_plane_intensity_km_per_mol": {"PBEsol": 13}}, {"assignment": "bend of CH on two C and Ru", "at": "C128 C132", "share_percent": 28, "mixed_with": "C–C stretch of CH on two C and Ru (27%)", "modes": 1, "harmonic_per_cm": {"r²SCAN+rVV10": 1478, "rev-vdW-DF2": 1439}, "normal_intensity_km_per_mol": {"r²SCAN+rVV10": 0.0, "rev-vdW-DF2": 0.1}}, {"assignment": "scissor of CH₂ on two C", "at": "C130", "modes": 1, "harmonic_per_cm": {"r²SCAN+rVV10": 1454, "rev-vdW-DF2": 1410, "PBEsol": 1392}, "normal_intensity_km_per_mol": {"r²SCAN+rVV10": 1.1, "rev-vdW-DF2": 1.0, "PBEsol": 1.1}, "in_plane_intensity_km_per_mol": {"PBEsol": 4.4}}, {"assignment": "C–C stretch of CH on two C and Ru", "at": "C128 C132 C133 C134", "share_percent": 40, "mixed_with": "bend of CH on two C and Ru (28%)", "modes": 3, "harmonic_per_cm": {"r²SCAN+rVV10": 1395, "rev-vdW-DF2": 1362, "PBEsol": 1364}, "range_per_cm": [1374, 1409], "harmonic_with_D_per_cm": 1328, "normal_intensity_km_per_mol": {"r²SCAN+rVV10": 1.4, "rev-vdW-DF2": 1.1, "PBEsol": 0.8}, "in_plane_intensity_km_per_mol": {"PBEsol": 8.9}, "bond_Å": {"r²SCAN+rVV10": 1.435, "rev-vdW-DF2": 1.44, "PBEsol": 1.438}, "force_constant_eV_per_Å2": 27.2}, {"assignment": "umbrella of CH₃ on C", "at": "C131", "share_percent": 34, "mixed_with": "bend of CH on two C and Ru (33%); C–C stretch of CH on two C and Ru (22%)", "modes": 1, "harmonic_per_cm": {"r²SCAN+rVV10": 1386, "rev-vdW-DF2": 1353, "PBEsol": 1333}, "normal_intensity_km_per_mol": {"r²SCAN+rVV10": 0.5, "rev-vdW-DF2": 0.5, "PBEsol": 0.8}, "in_plane_intensity_km_per_mol": {"PBEsol": 6.0}}, {"assignment": "wag of CH₂ on two C", "at": "C130", "share_percent": 29, "mixed_with": "bend of CH on two C and Ru (21%); C–C stretch of CH on two C and Ru (19%)", "modes": 1, "harmonic_per_cm": {"r²SCAN+rVV10": 1337, "rev-vdW-DF2": 1303, "PBEsol": 1294}, "normal_intensity_km_per_mol": {"r²SCAN+rVV10": 2.8, "rev-vdW-DF2": 2.9, "PBEsol": 3.8}, "in_plane_intensity_km_per_mol": {"PBEsol": 6.6}}, {"assignment": "twist of CH₂ on two C", "at": "C130", "share_percent": 57, "mixed_with": "rock of CH₃ on C (25%)", "modes": 1, "harmonic_per_cm": {"r²SCAN+rVV10": 1293, "rev-vdW-DF2": 1253, "PBEsol": 1235}, "harmonic_with_D_per_cm": 987, "normal_intensity_km_per_mol": {"r²SCAN+rVV10": 0.8, "rev-vdW-DF2": 1.0, "PBEsol": 1.2}, "in_plane_intensity_km_per_mol": {"PBEsol": 1.9}}, {"assignment": "bend of CH on two C and Ru", "at": "C128 C132 C133 C134", "share_percent": 44, "mixed_with": "C–C stretch of CH on two C and Ru (22%)", "modes": 2, "harmonic_per_cm": {"r²SCAN+rVV10": 1222, "rev-vdW-DF2": 1192, "PBEsol": 1187}, "range_per_cm": [1215, 1232], "normal_intensity_km_per_mol": {"r²SCAN+rVV10": 0.3, "rev-vdW-DF2": 0.2, "PBEsol": 0.1}, "in_plane_intensity_km_per_mol": {"PBEsol": 2.7}}, {"assignment": "rock of CH₃ on C", "at": "C131", "share_percent": 42, "mixed_with": "rock of CH₂ on two C (20%); twist of CH₂ on two C (20%)", "modes": 1, "harmonic_per_cm": {"r²SCAN+rVV10": 1104, "rev-vdW-DF2": 1070}, "normal_intensity_km_per_mol": {"r²SCAN+rVV10": 0.1, "rev-vdW-DF2": 0.0}}, {"assignment": "C–C stretch of CH₃ on C", "at": "C131", "share_percent": 33, "mixed_with": "rock of CH₃ on C (32%)", "modes": 1, "harmonic_per_cm": {"r²SCAN+rVV10": 1079, "rev-vdW-DF2": 1050}, "normal_intensity_km_per_mol": {"r²SCAN+rVV10": 1.1, "rev-vdW-DF2": 1.2}, "bond_Å": {"r²SCAN+rVV10": 1.522, "rev-vdW-DF2": 1.527, "PBEsol": 1.519}, "force_constant_eV_per_Å2": 18.7}, {"assignment": "bend of CH on two C and Ru", "at": "C128 C132 C133 C134", "share_percent": 62, "mixed_with": "C–C stretch of CH on two C and Ru (26%)", "modes": 3, "harmonic_per_cm": {"r²SCAN+rVV10": 1032, "rev-vdW-DF2": 1006, "PBEsol": 1001}, "range_per_cm": [1019, 1068], "normal_intensity_km_per_mol": {"r²SCAN+rVV10": 4.2, "rev-vdW-DF2": 3.5, "PBEsol": 2.7}, "in_plane_intensity_km_per_mol": {"PBEsol": 19}}, {"assignment": "C–C stretch of CH₃ on C", "at": "C131", "share_percent": 35, "mixed_with": "rock of CH₃ on C (21%); bend of CH on two C and Ru (18%)", "modes": 1, "harmonic_per_cm": {"r²SCAN+rVV10": 993, "rev-vdW-DF2": 966, "PBEsol": 964}, "normal_intensity_km_per_mol": {"r²SCAN+rVV10": 0.0, "rev-vdW-DF2": 0.0, "PBEsol": 0.1}, "in_plane_intensity_km_per_mol": {"PBEsol": 0.4}, "bond_Å": {"r²SCAN+rVV10": 1.522, "rev-vdW-DF2": 1.527, "PBEsol": 1.519}, "force_constant_eV_per_Å2": 18.7}, {"assignment": "bend of CH on two C and Ru", "at": "C128 C132 C133 C134", "share_percent": 76, "modes": 6, "harmonic_per_cm": {"r²SCAN+rVV10": 871, "rev-vdW-DF2": 847, "PBEsol": 842}, "range_per_cm": [818, 915], "by_field_per_cm": {"normal": 867, "in_plane": 878}, "harmonic_with_D_per_cm": 719, "normal_intensity_km_per_mol": {"r²SCAN+rVV10": 19, "rev-vdW-DF2": 16, "PBEsol": 18}, "in_plane_intensity_km_per_mol": {"PBEsol": 18}}, {"assignment": "bend of OH on Hf and Ru", "at": "O121", "share_percent": 77, "modes": 1, "harmonic_per_cm": {"r²SCAN+rVV10": 807, "rev-vdW-DF2": 791, "PBEsol": 778}}, {"assignment": "rock of CH₂ on two C", "at": "C130", "share_percent": 48, "mixed_with": "rock of CH₃ on C (30%)", "modes": 1, "harmonic_per_cm": {"r²SCAN+rVV10": 790, "rev-vdW-DF2": 768, "PBEsol": 759}, "harmonic_with_D_per_cm": 614, "normal_intensity_km_per_mol": {"r²SCAN+rVV10": 1.1, "rev-vdW-DF2": 1.4, "PBEsol": 1.8}}, {"assignment": "Hf–O stretch of O on two Hf and Ru", "at": "O115", "share_percent": 34, "mixed_with": "skeletal bend at Hf on six O (25%)", "coupling_percent": 5, "modes": 1, "harmonic_per_cm": {"r²SCAN+rVV10": 655, "rev-vdW-DF2": 639, "PBEsol": 641}, "bond_Å": {"r²SCAN+rVV10": 1.999, "rev-vdW-DF2": 2.006, "PBEsol": 2.002}, "force_constant_eV_per_Å2": 10.6}, {"assignment": "skeletal bend at C on three C and Ru", "at": "C129", "share_percent": 26, "modes": 2, "harmonic_per_cm": {"r²SCAN+rVV10": 621, "rev-vdW-DF2": 603, "PBEsol": 606}, "range_per_cm": [605, 628], "harmonic_with_D_per_cm": 553}, {"assignment": "antisymmetric Hf–O stretch of O on three Hf and Ru", "at": "O95", "share_percent": 63, "coupling_percent": 8, "modes": 1, "harmonic_per_cm": {"r²SCAN+rVV10": 620, "rev-vdW-DF2": 606, "PBEsol": 601}, "harmonic_with_D_per_cm": 612, "bond_Å": {"r²SCAN+rVV10": 2.13, "rev-vdW-DF2": 2.134, "PBEsol": 2.137}, "force_constant_eV_per_Å2": 4.4}, {"assignment": "skeletal bend at CH on two C and Ru", "at": "C128 C132 C133", "share_percent": 50, "mixed_with": "antisymmetric Ru–C stretch of CH on two C and Ru (25%)", "modes": 1, "harmonic_per_cm": {"r²SCAN+rVV10": 588, "rev-vdW-DF2": 566, "PBEsol": 571}, "harmonic_with_D_per_cm": 519}, {"assignment": "Hf–O stretch of OH on Hf and Ru", "at": "O121", "share_percent": 44, "modes": 1, "harmonic_per_cm": {"r²SCAN+rVV10": 516, "rev-vdW-DF2": 506, "PBEsol": 510}, "normal_intensity_km_per_mol": {"r²SCAN+rVV10": 0.5, "rev-vdW-DF2": 0.3, "PBEsol": 0.4}, "bond_Å": {"r²SCAN+rVV10": 2.078, "rev-vdW-DF2": 2.09, "PBEsol": 2.076}, "force_constant_eV_per_Å2": 10.3}, {"assignment": "Ru–O stretch of OH on Hf and Ru", "at": "O121", "share_percent": 57, "mixed_with": "bend of OH on Hf and Ru (21%)", "coupling_percent": 6, "modes": 1, "harmonic_per_cm": {"r²SCAN+rVV10": 495, "rev-vdW-DF2": 487, "PBEsol": 493}, "bond_Å": {"r²SCAN+rVV10": 2.092, "rev-vdW-DF2": 2.095, "PBEsol": 2.075}, "force_constant_eV_per_Å2": 8.4}, {"assignment": "antisymmetric Ru–C stretch of CH on two C and Ru", "at": "C128 C132 C134", "share_percent": 34, "modes": 1, "harmonic_per_cm": {"r²SCAN+rVV10": 476, "rev-vdW-DF2": 463, "PBEsol": 472}, "harmonic_with_D_per_cm": 442, "normal_intensity_km_per_mol": {"r²SCAN+rVV10": 0.2, "rev-vdW-DF2": 0.1, "PBEsol": 0.3}, "bond_Å": {"r²SCAN+rVV10": 2.136, "rev-vdW-DF2": 2.143, "PBEsol": 2.125}, "force_constant_eV_per_Å2": 7.8}, {"assignment": "Ru–C stretch of CH on two C and Ru", "at": "C128 C132 C133 C134", "share_percent": 33, "modes": 2, "harmonic_per_cm": {"r²SCAN+rVV10": 431, "rev-vdW-DF2": 421, "PBEsol": 430}, "range_per_cm": [420, 441], "harmonic_with_D_per_cm": 401, "bond_Å": {"r²SCAN+rVV10": 2.131, "rev-vdW-DF2": 2.138, "PBEsol": 2.119}, "force_constant_eV_per_Å2": 7.9}, {"assignment": "bend of OH on Hf and Ru", "at": "O121", "share_percent": 21, "mixed_with": "antisymmetric Ru–C stretch of CH on two C and Ru (15%)", "modes": 1, "harmonic_per_cm": {"r²SCAN+rVV10": 392, "rev-vdW-DF2": 380, "PBEsol": 384}, "harmonic_with_D_per_cm": 352}, {"assignment": "symmetric Ru–C stretch of CH on two C and Ru", "at": "C133 C134", "share_percent": 39, "mixed_with": "bend of OH on Hf and Ru (22%)", "modes": 1, "harmonic_per_cm": {"r²SCAN+rVV10": 378, "rev-vdW-DF2": 368, "PBEsol": 374}, "bond_Å": {"r²SCAN+rVV10": 2.13, "rev-vdW-DF2": 2.137, "PBEsol": 2.116}, "force_constant_eV_per_Å2": 7.6}], "strongest_left_out_for_their_coupling": ["Hf–O stretch of O on two Hf and Ru", "antisymmetric Hf–O stretch of O on three Hf and Ru", "skeletal bend at Hf on six O", "Ru–O stretch of O on three Hf and Ru"], "agreement": "rev-vdW-DF2's wavenumbers lie a mean 2.7% below r²SCAN+rVV10's, and it agrees on the order of 86 of 86 pairs of bands 20 to 200 cm⁻¹ apart. PBEsol's wavenumbers lie a mean 2.6% below r²SCAN+rVV10's, and it agrees on the order of 73 of 73 pairs of bands 20 to 200 cm⁻¹ apart.", "positions_Å": "Hf92 7.69 5.44 13.33; O95 6.30 8.80 13.89; Hf97 8.31 9.31 13.52; Hf101 5.14 10.59 13.60; Hf108 4.98 7.10 13.86; O115 6.74 6.42 14.79; O121 8.22 8.93 15.55; H124 9.02 8.65 15.99; Ru127 6.35 8.13 16.04; C128 6.50 8.09 18.15; C129 5.68 7.00 17.74; C130 6.00 5.56 18.02; C131 5.21 4.55 17.21; C132 4.54 7.55 17.06; C133 4.68 8.98 17.06; C134 5.89 9.33 17.74; H135 7.45 7.98 18.66; H136 7.07 5.41 17.85; H137 5.84 5.39 19.09; H138 5.36 4.72 16.14; H139 4.14 4.62 17.43; H140 5.53 3.53 17.45; H141 3.67 7.00 16.70; H142 3.98 9.67 16.62; H143 6.26 10.33 17.93"}, "difference_spectrum": {"about": "r²SCAN+rVV10's harmonic spectrum of the moving groups alone, after the step less before, for a field along the normal, with Gaussian lines 20 cm⁻¹ wide at half height. These are its largest peaks above 1150 cm⁻¹ that come from the bands given, each as the km/mol of one line of the same height. A band that only shifts makes a loss beside a gain, though one of the two can be too low or too weak to be listed. Gases aren't included. Nor are any groups that were held, whose intensities can change by as much or more, as an adsorbate screens or turns them.", "peaks": [{"per_cm": 3833, "mostly": "O–H stretch of OH on Hf and Ru"}, {"per_cm": 3809, "mostly": "O–H stretch of OH on Hf"}, {"per_cm": 3220, "gain": 1.3, "mostly": "C–H stretch of CH on two C and Ru"}, {"per_cm": 3192, "gain": 1.2, "mostly": "C–H stretch of CH on two C and Ru"}, {"per_cm": 3112, "mostly": "O–H stretch of hydrogen-bonded OH on two Hf"}, {"per_cm": 2994, "gain": 18, "mostly": "symmetric C–H stretch of CH₂ on two C"}, {"per_cm": 1488, "gain": 4.1, "mostly": "antisymmetric deformation of CH₃ on C"}, {"per_cm": 1454, "gain": 1.1, "mostly": "scissor of CH₂ on two C"}, {"per_cm": 1376, "gain": 1.2, "mostly": "C–C stretch of CH on two C and Ru"}, {"per_cm": 1337, "gain": 2.8, "mostly": "wag of CH₂ on two C"}], "held_groups": "By PBEsol's forces in fields of ±0.1 V/Å, and with each bond as a local mode, the held bonds' stretches' summed normal intensity goes from 104 to 61 km/mol for 4 O–H."}, "run_times": ["r²SCAN+rVV10 relaxation in VASP, after a rough warm-up in PBEsol, 3 runs (126 to 142 atoms): 1,546 to 7,788 s each on 32 vCPUs (AMD EPYC).", "r²SCAN+rVV10 force constants and dipole derivatives by finite differences in VASP, after a rough warm-up in PBEsol, 11 runs (126 to 142 atoms): 2,434 to 16,782 s each on 32 vCPUs (AMD EPYC, Intel Xeon).", "rev-vdW-DF2 relaxation in VASP, after a rough warm-up in PBEsol, 3 runs (126 to 142 atoms): 1,130 to 11,230 s each on 16 vCPUs (AMD EPYC).", "rev-vdW-DF2 force constants and dipole derivatives by finite differences in VASP, after a rough warm-up in PBEsol, 8 runs (126 to 142 atoms): 2,540 to 18,326 s each on 16 vCPUs (AMD EPYC).", "PBEsol relaxation in VASP, after a rough warm-up in PBEsol, 3 runs (126 to 142 atoms): 1,282 to 9,622 s each on 16 vCPUs (AMD EPYC, Intel Xeon).", "PBEsol force constants and dipole derivatives by finite differences in VASP, after a rough warm-up in PBEsol, 8 runs (126 to 142 atoms): 1,392 to 10,316 s each on 16 vCPUs (AMD EPYC).", "PBEsol Born charges by perturbation theory in VASP, after a rough warm-up in PBEsol, 2 runs (126 to 142 atoms): 9,215 to 9,593 s each on 16 vCPUs (AMD EPYC).", "PBEsol forces in two fields along the normal in VASP, after a rough warm-up in PBEsol, 2 runs (126 to 142 atoms): 695 to 735 s each on 16 vCPUs (AMD EPYC)."]}